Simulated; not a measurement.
{"formula": "CaGdNi2Al4", "space_group": "Amm2", "property": "Bader charges", "method": {"name": "r²SCAN, with Bader's analysis of the density", "program": "our DFT code", "known_error": "In our tests on over 100 crystals, our DFT code's and VASP's mean charges of an element differed by 0.01 e in the median, and by about 0.3 e at most, in perchlorates, where our DFT code's match a calculation with all the electrons."}, "notes": ["Sites are numbered by element in the order of the structure's list, and are given only where an element's atoms differ by 0.05 e or more.", "A Bader charge is not an oxidation state: in a salt it's usually smaller, and in an alloy it also counts how the atoms share the space.", "Our own script averages the atoms' charges, and gives any maximum of the density on a bond between two like atoms of a non-metal or metalloid to those atoms.", "Electrons between the atoms, as in an electride, count as an atom's unless the density has a maximum there.", "The remaining notes are on the crystal's structure and ground state.", "r²SCAN can choose the wrong magnetic order in a metal."], "structure": {"cell": {"a": 6.959, "b": 4.041, "c": 10.384}, "sites": [["Ca", "2a", 0, 0, 0], ["Gd", "2b", 0.5, 0, 0.1081], ["Ni", "2a", 0, 0, 0.271], ["Ni", "2b", 0.5, 0, 0.8359], ["Al", "4c", 0.1932, 0, 0.7224], ["Al", "4c", 0.3076, 0, 0.3866]], "relaxed_in": "r²SCAN", "starting_structure": "a calculated one from the Open Quantum Materials Database"}, "values": {"mean_charges_e": {"Ca": 1.33, "Gd": 1.4, "Ni": -3.0, "Al": 0.82}, "charges_of_unlike_sites_e": {"Ni1": -2.95, "Ni2": -3.06}, "mean_basin_volumes_Å3": {"Ca": 13.8, "Gd": 19.1, "Ni": 27.3, "Al": 14.6}}, "ground_state": {"method": "r²SCAN", "program": "our DFT code", "energy_above_hull_meV_per_atom": 5, "magnetic_order": "ferromagnetic"}, "run_times": {"this_property": ["Our DFT code, r²SCAN single point with Bader charges (8 atoms, 768 k-points, spin-polarised): 57 s on 16 vCPUs (Intel Xeon)."]}}